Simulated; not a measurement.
{"formula": "Rb3PuF6", "space_group": "C2", "property": "relaxed structure and formation energy", "method": {"name": "r²SCAN", "program": "dft", "known_error": "On compounds of Pa to Cm in our tests, with or without rVV10, it missed over 50 measured formation enthalpies by 0.07 to 0.08 eV per atom and 147 volumes by 2.2% on average."}, "notes": ["A learned potential took the relaxation's first steps, and DFT finished it. No distortion of lower symmetry was looked for, except any that an order of spins or orbitals brings, so the crystal may be unstable against one.", "The values with spin–orbit coupling rest on a further run, with no atom moved and the spins started along c. All the others leave it out. With Pa to Cm we haven't tested the coupling's effect on the formation energy against measurement, and it can differ much between functionals and between programs.", "The hull is built from a list of measured and predicted phases of these elements, in the same method. Most of those were relaxed by a learned potential and then loosely by DFT, which in a few left the potential's cell as it was.", "In our tests the cohesive energies of Th to Cm missed by up to 1 eV per atom.", "The density takes Pu's mass number as 244.", "A label such as Rb1 counts that element's sites, in the structure's order.", "The formation energy is relative to bcc Rb, distorted δ-Pu (not its usual form, antiferromagnetic in r²SCAN, unlike the real metal) and F₂ molecules.", "A partly filled 5f shell has several states in r²SCAN, and a calculation can end in one that is up to 0.1 eV per atom above the lowest, with another gap and another ranking of the magnetic orders.", "The moments on plutonium are the spins alone, without the orbital moment, which opposes the spin and is usually as large or larger. The real moments on plutonium, and their order, may be quite different, or they may vanish. With five 5f electrons plutonium's real moment is about 1 μB at most, and with six it is zero, so a larger spin here doesn't mean a larger real moment.", "Plutonium has no stable isotope, so this crystal is radioactive.", "With spin–orbit coupling a gap in r²SCAN is usually too narrow, so it needn't be nearer the real one than the gap without.", "r²SCAN can choose the wrong magnetic order, or give one to a crystal that really has none."], "caution": "Some of these results are doubtful; see the notes after them.", "values": {"formation_energy_eV_per_atom": -3.395, "energy_above_hull_meV_per_atom": 36, "cohesive_energy_eV_per_atom": 4.47, "band_gap_eV": 1.32, "gap_is_direct": true, "least_direct_gap_eV": 1.32, "density_g_per_cm3": 4.65, "volume_Å3_per_atom": 21.93, "magnetic_order": "ferromagnetic", "kind_of_order_is_decided_in_this_method": false, "net_moment_μB_per_formula_unit": 5.0, "formation_energy_with_spin_orbit_eV_per_atom": -3.38, "band_gap_with_spin_orbit_eV": 1.02, "dimensions_of_bonding": 3, "is_polar": true, "nearest_neighbours_Å": {"Pu–F": 2.27, "Rb–F": 2.72}, "neighbours": {"Rb1": "6 F (2 at 2.72, 2 at 2.75 and 2 at 2.83 Å) [RbF₆ octahedron, angles 82 to 100°]", "Rb2": "6 F at 2.80 to 2.93 Å", "Pu": "6 F (2 at 2.27, 2 at 2.28 and 2 at 2.32 Å) [PuF₆ octahedron, angles 82 to 100°]", "F1": "1 Pu at 2.27 Å and 3 Rb (1 at 2.75, 1 at 2.87 and 1 at 2.88 Å)", "F2": "1 Pu at 2.28 Å and 3 Rb (1 at 2.72, 1 at 2.82 and 1 at 2.86 Å)", "F3": "1 Pu at 2.32 Å and 3 Rb (1 at 2.80, 1 at 2.83 and 1 at 2.93 Å)"}, "shortest_distances_of_other_pairs_Å": {"Rb–Pu": 3.99}, "lowest_mixture_of_other_formulas": [{"formula": "Rb2PuF5", "space_group": "Pnma", "share_of_atoms": 0.8, "formation_energy_eV_per_atom": -3.571, "structure_is_from": "Alexandria"}, {"formula": "RbF", "space_group": "Fm-3m", "share_of_atoms": 0.2, "formation_energy_eV_per_atom": -2.87, "structure_is_from": "the Materials Project"}], "energy_above_that_mixture_meV_per_atom": 36}, "structure": {"cell": {"a": 11.649, "b": 6.765, "c": 6.818, "beta": 125.29}, "sites": [["Rb", "2a", 0, 0, 0], ["Rb", "4c", 0.2491, 0.9786, 0.7276], ["Pu", "2b", 0, 0.5045, 0.5], ["F", "4c", 0.0718, 0.2631, 0.3617], ["F", "4c", 0.0749, 0.7199, 0.3395], ["F", "4c", 0.2205, 0.5729, 0.8453]], "relaxed_in": "r²SCAN", "before_relaxation": {"source": "a calculated one from the Alexandria database", "space_group": "C2", "cell": {"a": 11.834, "b": 6.856, "c": 6.856, "beta": 124.69}, "sites": [["Rb", "2a", 0, 0, 0], ["Rb", "4c", 0.2487, 0.9787, 0.7261], ["Pu", "2b", 0, 0.5045, 0.5], ["F", "4c", 0.0709, 0.2644, 0.362], ["F", "4c", 0.073, 0.7215, 0.3404], ["F", "4c", 0.2184, 0.5613, 0.8405]]}}, "notes_on_the_results": {"notes": ["The lowest orders that were compared lie within 1 meV per magnetic atom of each other, so in this method the crystal would order only below about 10 K, if at all, unless other pairs of spins couple more strongly.", "Another structure of this formula, one from Alexandria in space group P2_1/c, lies 6 meV per atom below the crystal. That structure has a formation energy of −3.400 eV per atom and 21.9 Å³ per atom, and is listed with 20 atoms in its primitive cell. On its own mesh of k-points, that structure's gap is 1.4 eV in r²SCAN (a full calculation may find another magnetic order, and a gap that differs by about 1 eV).", "The magnetic order is undecided, since the lowest states are too close to rank with confidence.", "The band gap is direct, at the zone-boundary point k = (0, 0, 0.5). Both edges of the gap belong to the majority spin. The valence bands are as high at the zone-boundary point k = (1, 0, 0), to within 0.01 eV. r²SCAN puts the filled 5f levels of plutonium too high and the empty ones too low, so the real gap may be much wider than r²SCAN's, as it was by 1.5 to 2 eV in our tests of three dioxides. Here k is in the reciprocal axes of the conventional cell."]}, "run_times": {"relaxation_and_ground_state": ["The learned potential PET-OMat, first guess at the structure, which DFT may not use (10 atoms): 9 s on 4 vCPUs (Intel Xeon).", "r²SCAN single point, 10 runs (spin-polarised): from 23 s (10 atoms, 30 k-points, light settings) to 85 s (10 atoms, 48 k-points) on 4 vCPUs (Intel Xeon), summing to 5.8 min.", "r²SCAN single point, 4 runs (spin-polarised): from 13 s (20 atoms, 18 k-points, light settings) to 2.1 min (20 atoms, 96 k-points) on 16 vCPUs (Intel Xeon), summing to 4.2 min.", "r²SCAN relaxation (10 atoms, 48 k-points, spin-polarised, 7 steps): 73 s on 16 vCPUs (Intel Xeon).", "r²SCAN single point with band energies, 2 runs (10 atoms, 192 k-points, spin-polarised): 42 s (bands at 11 k-points) and 65 s (bands at 70 k-points) on 16 vCPUs.", "r²SCAN single point with band energies (10 atoms, 3×3×3 k-mesh, bands at 14 k-points, spin-polarised): 52 s on 4 vCPUs (Intel Xeon).", "r²SCAN+SOC single point with band energies, 2 runs (10 atoms, 3×3×3 k-mesh): 75 s (bands at 14 k-points) and 2.0 min (with a search for the band edges over many further k-points) on 16 vCPUs.", "Together these used 3.2 vCPU-hours."]}}